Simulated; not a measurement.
{"formula": "Bi2O2(SO3)", "space_group": "P1", "property": "phonon spectrum", "method": {"name": "harmonic phonons by finite displacements in r²SCAN", "program": "Our DFT code for the forces and phonopy 4.13 for the interpolation, with our own scripts for the force constants and sums", "known_error": "In our tests of r²SCAN, 11 of 136 crystals with a measured structure had an imaginary mode, and in 7 crystals whose lowest mode was at 20i to 73i cm⁻¹, VASP's lay within 9 cm⁻¹ of it."}, "notes": ["The force constants are from frozen waves at 12 distinct wavevectors, on a superlattice that is at least 11 Å across.", "The LO–TO splitting is from Born charges and ε∞ found by perturbation theory in our DFT code with r²SCAN.", "The optical frequencies at Γ are without the shift of the longitudinal modes.", "The zone's boundary is listed only where a wave doubles the cell.", "The dispersion's lines are in the reciprocal axes of the conventional cell, and run from Γ up to the wave that doubles the primitive cell. A point with * is interpolated, which is least sure for the lowest branches, and can make a real mode imaginary. At ζ = 0 the longitudinal modes have their shift for that direction.", "A negative frequency is an imaginary one.", "Wavevectors q are in the reciprocal axes of the conventional cell.", "The vibrations are calculated without spin–orbit coupling, which can shift them with such heavy atoms.", "The remaining notes are on the crystal's structure and ground state.", "With spin–orbit coupling a gap in r²SCAN is usually too narrow, so it needn't be nearer the real one than the gap without."], "caution": "Some of these results are doubtful; see the notes after them.", "structure": {"cell": {"a": 4.154, "b": 4.244, "c": 6.966, "alpha": 105.49, "beta": 99.94, "gamma": 91.96}, "sites": [["Bi", "1a", 0, 0, 0], ["Bi", "1a", 0.4468, 0.3031, 0.6461], ["S", "1a", 0.7728, 0.5713, 0.3531], ["O", "1a", 0.1379, 0.5208, 0.3791], ["O", "1a", 0.5254, 0.8237, 0.8094], ["O", "1a", 0.644, 0.3762, 0.128], ["O", "1a", 0.7464, 0.9236, 0.355], ["O", "1a", 1.0029, 0.3303, 0.8113]], "relaxed_in": "r²SCAN", "starting_structure": "a calculated one from the Alexandria database"}, "values": {"has_imaginary_modes": true, "most_imaginary_frequency_cm-1": -52, "most_imaginary_at": "q = (1/2, 1/2, 1/2)", "highest_frequency_cm-1": 1062, "optical_frequencies_at_gamma_cm-1": [64, 80, 94, 100, 106, 139, 190, 201, 205, 222, 295, 337, 354, 430, 454, 516, 522, 626, 862, 926, 1013], "highest_longitudinal_frequency_at_gamma_cm-1": 1062, "frequencies_at_zone_boundary_cm-1": {"q = (1/2, 1/2, 1/2)": [-52, 27, 51, 86, 91, 98, 115, 143, 166, 181, 209, 231, 263, 269, 305, 392, 443, 468, 521, 551, 629, 848, 958, 1036], "q = (1/2, 1/2, 0)": [-52, 24, 40, 52, 90, 97, 123, 143, 166, 187, 215, 237, 262, 263, 305, 392, 432, 482, 518, 548, 629, 850, 959, 1036], "q = (0, 1/2, 1/2)": [-21, 51, 58, 68, 75, 103, 104, 136, 151, 185, 210, 222, 284, 287, 316, 376, 458, 477, 515, 541, 627, 864, 927, 1054], "q = (0, 1/2, 0)": [-12, 48, 51, 60, 72, 95, 115, 131, 146, 184, 211, 242, 259, 294, 321, 377, 464, 464, 522, 539, 627, 862, 928, 1057], "q = (0, 0, 1/2)": [30, 41, 61, 67, 81, 93, 108, 120, 173, 189, 207, 230, 249, 281, 344, 355, 432, 455, 518, 568, 630, 914, 926, 1013], "q = (1/2, 0, 1/2)": [46, 55, 62, 69, 75, 112, 116, 124, 145, 191, 206, 236, 270, 287, 365, 376, 449, 459, 507, 542, 631, 848, 972, 1012], "q = (1/2, 0, 0)": [47, 54, 60, 72, 85, 97, 119, 131, 149, 183, 208, 245, 268, 280, 366, 380, 447, 463, 510, 539, 631, 848, 973, 1011]}, "dispersion_cm-1": {"(ζ, 0, 0)": {"ζ = 0": [0, 0, 0, 76, 90, 99, 105, 113, 139, 200, 205, 221, 274, 303, 354, 385, 449, 462, 516, 541, 631, 868, 970, 1016], "ζ = 1/8*": [15, 23, 35, 78, 89, 98, 108, 124, 137, 200, 204, 222, 268, 300, 354, 384, 450, 461, 517, 540, 630, 864, 971, 1015], "ζ = 1/4*": [33, 40, 51, 78, 88, 99, 119, 128, 142, 195, 206, 228, 259, 294, 356, 383, 451, 459, 518, 538, 630, 856, 973, 1014], "ζ = 3/8*": [47, 50, 57, 75, 84, 100, 119, 133, 147, 186, 208, 240, 262, 286, 362, 381, 449, 461, 514, 539, 631, 850, 973, 1012], "ζ = 1/2": [47, 54, 60, 72, 85, 97, 119, 131, 149, 183, 208, 245, 268, 280, 366, 380, 447, 463, 510, 539, 631, 848, 973, 1011]}, "(0, ζ, 0)": {"ζ = 0": [0, 0, 0, 65, 85, 94, 100, 114, 144, 192, 204, 217, 267, 313, 337, 368, 447, 472, 519, 560, 629, 875, 930, 1058], "ζ = 1/8*": [-11, 25, 41, 66, 85, 95, 105, 118, 141, 193, 199, 217, 269, 310, 333, 370, 448, 471, 523, 557, 629, 874, 929, 1058], "ζ = 1/4*": [14, 39, 62, 67, 78, 100, 107, 132, 138, 183, 204, 221, 270, 302, 325, 374, 451, 469, 529, 547, 629, 870, 928, 1058], "ζ = 3/8*": [21, 46, 57, 65, 74, 91, 113, 133, 146, 181, 209, 232, 266, 295, 321, 376, 458, 467, 528, 540, 628, 865, 928, 1057], "ζ = 1/2": [-12, 48, 51, 60, 72, 95, 115, 131, 146, 184, 211, 242, 259, 294, 321, 377, 464, 464, 522, 539, 627, 862, 928, 1057]}, "(0, 0, ζ)": {"ζ = 0": [0, 0, 0, 65, 80, 95, 100, 137, 181, 192, 203, 221, 232, 297, 346, 356, 434, 454, 517, 568, 631, 914, 926, 1013], "ζ = 1/24*": [-3, 7, 8, 65, 80, 95, 100, 136, 181, 192, 203, 222, 232, 297, 346, 356, 434, 454, 517, 568, 631, 914, 926, 1013], "ζ = 1/8*": [10, 16, 22, 65, 80, 94, 101, 134, 181, 193, 200, 225, 232, 296, 345, 356, 434, 454, 517, 568, 631, 914, 926, 1013], "ζ = 1/4*": [21, 29, 42, 66, 80, 94, 104, 129, 179, 191, 200, 229, 237, 291, 345, 355, 433, 455, 517, 568, 631, 914, 927, 1013], "ζ = 3/8*": [28, 38, 57, 66, 81, 93, 107, 123, 175, 190, 205, 230, 244, 285, 344, 355, 433, 455, 518, 568, 630, 914, 926, 1013], "ζ = 1/2": [30, 41, 61, 67, 81, 93, 108, 120, 173, 189, 207, 230, 249, 281, 344, 355, 432, 455, 518, 568, 630, 914, 926, 1013]}}, "density_of_states": {"bin_width_cm-1": 100, "percent_of_modes": [23, 18, 16, 9, 9, 8, 4, 0, 4, 4, 4], "percent_imaginary": 1.0}, "mean_frequency_cm-1": null, "zero_point_energy_meV_per_atom": null, "vibrational_entropy_J_per_K_mol_atoms": null, "isochoric_heat_capacity_J_per_K_mol_atoms": null}, "ground_state": {"method": "r²SCAN", "program": "our DFT code", "energy_above_hull_meV_per_atom": 102, "magnetic_order": "none"}, "notes_on_the_results": {"notes": ["There are imaginary modes at 4 of the 12 wavevectors that were calculated. The lowest calculated mode is 52i cm⁻¹ at q = (1/2, 1/2, 1/2). It has 82% of its kinetic energy on O and 16% on Bi. O moves furthest. So the crystal would distort at 0 K, unless zero-point motion prevents it. Heat can make such a structure stable, which harmonic phonons can't show.", "The sums over the modes don't count as values, since they need every mode to be real. With every imaginary mode, which is 1.0% of all, taken as a real one of the same size, the sums over the zone give a mean frequency of 338 cm⁻¹, a zero-point energy of 62.8 meV per atom, and at 298 K an entropy of 26.8 and a heat capacity of 19.3 J/(K·mol of atoms). The lowest gap in the spectrum runs from 578 to 626 cm⁻¹.", "The remaining notes are on the crystal's structure and ground state.", "Without spin–orbit coupling, a wide gap in r²SCAN of an oxide of Bi is typically within about 10% of the measured edge of absorption."]}, "run_times": {"this_property": ["Our DFT code, r²SCAN single point, 51 runs (8 atoms, 192 k-points): 8 to 12 s each on 4 vCPUs (AMD EPYC), summing to 8.6 min.", "Our DFT code, r²SCAN single point, 271 runs: from 5 s (16 atoms, 96 k-points) to 45 s (32 atoms, 48 k-points) on 16 vCPUs, summing to 76 min.", "Our DFT code, r²SCAN DFPT permittivity and Born charges with their ground state (8 atoms, 90 k-points, further k-points of its own for the field's response): 14 s on 16 vCPUs (AMD EPYC).", "phonopy, phonon spectrum and thermal properties from given force constants (8 atoms): 3 s on 4 vCPUs (AMD EPYC).", "phonopy, phonon density of states from given force constants (8 atoms): 2 s on 4 vCPUs (AMD EPYC).", "phonopy, phonon dispersion from given force constants (8 atoms): 1 s on 4 vCPUs (AMD EPYC).", "Together these used 21 vCPU-hours."]}}